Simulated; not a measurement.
{"formula": "Mg5In2", "space_group": "Ibam", "property": "vacancy", "of": {"defect": "In vacancy", "charge": 0}, "method": {"name": "r²SCAN supercell, relaxed in a fixed cell", "program": "dft", "known_error": "In 25 pure metals the vacancy's energy was 0.3 eV from the measured one on average and up to 1.1 eV off; no alloy or metallic compound was checked, and of magnetic compounds only two oxides, whose O vacancies were 0.3 and 0.9 eV too high."}, "notes": ["It is in a supercell of 56 atoms that repeats every 9.6 Å.", "Its cell was run without spin, so no moment was looked for.", "In the compound the chemical potential of In is at most its element's, and wherever it is lower, the vacancy costs less by as much."], "caution": "Some of these results are doubtful; see the notes after them.", "structure": {"cell": {"a": 7.311, "b": 14.091, "c": 6.216}, "sites": [["Mg", "4a", 0, 0, 0.25], ["Mg", "8g", 0, 0.2327, 0.25], ["Mg", "8j", 0.1642, 0.4115, 0], ["In", "8j", 0.2326, 0.622, 0]], "relaxed_in": "r²SCAN", "starting_structure": "a calculated one from the Materials Project"}, "values": {"formation_energy_with_its_atom_put_in_its_element_eV": 1.4, "the_same_with_no_atom_moved_eV": 1.51, "element_as": "tetragonal In (space group I4/mmm)", "change_of_net_moment_muB": null}, "ground_state": {"method": "r²SCAN", "program": "dft", "energy_above_hull_meV_per_atom": 0, "magnetic_order": "none"}, "notes_on_the_results": {"notes": ["The energy with no atom moved is rough, since it adds the gain by relaxing as found on the relaxation's coarser k-points.", "Relaxing moves the nearest atoms: 10 Mg by between 0.21 Å inwards and 0.08 Å outwards.", "The final run's finer k-points lowered the vacancy's energy by 0.13 eV, which is included. A learned potential (PET-OMat) gave DFT its first guess, and found no other low minimum by pushing the atoms around this vacancy."]}, "run_times": {"this_property": ["The learned potential PET-OMat, relaxations of a supercell with a vacancy (55 atoms, 1 defect position): 52 s on 16 vCPUs (AMD EPYC).", "r²SCAN relaxation in a fixed cell, 2 runs (16 k-points, 4 steps): 37 s (56 atoms) and 43 s (55 atoms) on 16 vCPUs (AMD EPYC).", "r²SCAN single point, 3 runs: from 12 s (14 atoms, 432 k-points) to 92 s (55 atoms, 108 k-points) on 16 vCPUs (AMD EPYC), summing to 2.1 min.", "r²SCAN single point (14 atoms, 64 k-points): 10 s on 4 vCPUs (AMD EPYC).", "Together these used 69 vCPU-minutes.", "Its runs, timed or not, include those on the perfect crystal, but not any shared ones behind its element's energy."]}}